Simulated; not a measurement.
{"formula": "Ba3SrMg2", "space_group": "P4mm", "property": "relaxed structure and formation energy", "method": {"name": "r²SCAN", "program": "dft", "known_error": "On alloys and other crystals with few anions or none in our tests, it missed measured formation enthalpies by 0.05 eV per atom and volumes by 1.5% on average. Its competing phases and elements may have used any of our builds. Put on one zero, their energies agreed within 0.13 meV per atom in nine of ten, but about one magnetic run in fifty ended in another state."}, "notes": ["A learned potential took the relaxation's first steps, and DFT finished it. No distortion of lower symmetry was looked for, except any that an order of spins or orbitals brings, so the crystal may be unstable against one.", "The hull is built from a list of measured and predicted phases of these elements, in the same method. Most of those were relaxed by a learned potential and then loosely by DFT, which in a few left the potential's cell as it was.", "The states at the Fermi level are averaged over about 0.1 eV.", "A label such as Ba1 counts that element's sites, in the structure's order.", "The formation energy is relative to bcc Ba, fcc Sr (ferromagnetic in r²SCAN, unlike the real metal; the moments lower that metal by about 8 meV per Sr atom) and hcp Mg.", "Our list of phases has no other structure of this formula, so none was compared."], "caution": "Some of these results are doubtful; see the notes after them.", "values": {"formation_energy_eV_per_atom": -0.042, "energy_above_hull_meV_per_atom": 22, "cohesive_energy_eV_per_atom": 1.93, "band_gap_eV": 0.0, "states_at_fermi_level_per_eV_per_atom": 0.78, "unenhanced_sommerfeld_coefficient_mJ_per_K2_per_mol_of_atoms": 1.84, "density_g_per_cm3": 3.1, "volume_Å3_per_atom": 48.95, "magnetic_order": "antiferromagnetic", "kind_of_order_is_decided_in_this_method": true, "net_moment_μB_per_formula_unit": 0.0, "dimensions_of_bonding": 3, "is_polar": true, "nearest_neighbours_Å": {"Sr–Mg": 3.65, "Ba–Mg": 3.75}, "neighbours": {"Ba1": "4 Mg at 3.75 Å, 5 Ba (1 at 4.28 and 4 at 4.36 Å) and 4 Sr at 4.55 Å", "Ba2": "4 Mg at 3.75 Å and 9 Ba (1 at 4.28, 4 at 4.36 and 4 at 4.78 Å)", "Ba3": "4 Mg at 3.79 Å, 1 Sr at 4.17 Å and 8 Ba (4 at 4.36 and 4 at 4.78 Å)", "Sr": "4 Mg at 3.65 Å, 5 Ba (1 at 4.17 and 4 at 4.55 Å) and 4 Sr at 4.36 Å", "Mg1": "4 Sr at 3.65 Å and 4 Ba at 3.79 Å", "Mg2": "8 Ba at 3.75 Å [cube]"}, "lowest_mixture_of_other_formulas": [{"formula": "Ba13Sr2", "space_group": "P-1", "share_of_atoms": 0.5, "formation_energy_eV_per_atom": -0.022, "structure_is_from": "Alexandria"}, {"formula": "SrMg2", "space_group": "P6_3/mmc", "share_of_atoms": 0.3, "formation_energy_eV_per_atom": -0.111, "structure_is_from": "the Materials Project"}, {"formula": "BaMg2", "space_group": "P6_3/mmc", "share_of_atoms": 0.2, "formation_energy_eV_per_atom": -0.097, "structure_is_from": "the Materials Project"}], "energy_above_that_mixture_meV_per_atom": 22}, "structure": {"cell": {"a": 4.36, "c": 15.451}, "sites": [["Ba", "1a", 0, 0, 0], ["Ba", "1a", 0, 0, 0.2767], ["Ba", "1b", 0.5, 0.5, 0.5132], ["Sr", "1b", 0.5, 0.5, 0.7831], ["Mg", "1a", 0, 0, 0.6564], ["Mg", "1b", 0.5, 0.5, 0.1385]], "relaxed_in": "r²SCAN", "before_relaxation": {"source": "a calculated one from the Open Quantum Materials Database", "space_group": "P4mm", "cell": {"a": 4.339, "c": 15.128}, "sites": [["Ba", "1a", 0, 0, 0], ["Ba", "1a", 0, 0, 0.2836], ["Ba", "1b", 0.5, 0.5, 0.5119], ["Sr", "1b", 0.5, 0.5, 0.7852], ["Mg", "1a", 0, 0, 0.6557], ["Mg", "1b", 0.5, 0.5, 0.1432]]}}, "notes_on_the_results": {"notes": ["The relaxed crystal is itself among the listed phases, one from OQMD.", "Only some starts reach its moments, and DFT often gives such a metal moments that the real one lacks, so this one's may not be real."]}, "run_times": {"relaxation_and_ground_state": ["The learned potential PET-MAD, first guess at the structure, which DFT may not use (6 atoms): 10 s on 4 vCPUs (AMD EPYC).", "r²SCAN single point, 7 runs: from 10 s (6 atoms, 128 k-points, light settings) to 1.9 min (12 atoms, 64 k-points, spin-polarised, light settings) on 4 vCPUs (AMD EPYC), summing to 5.1 min.", "r²SCAN single point, 2 runs (12 atoms, 64 k-points, spin-polarised, light settings): 13 to 33 s each on 16 vCPUs (AMD EPYC).", "r²SCAN relaxation (6 atoms, 144 k-points, 5 steps): 24 s on 4 vCPUs (AMD EPYC).", "r²SCAN relaxation, 2 runs (4 steps): 16 s (6 atoms, 288 k-points) and 66 s (12 atoms, 144 k-points, spin-polarised) on 16 vCPUs (AMD EPYC).", "r²SCAN single point with band energies (12 atoms, 144 k-points, bands at 75 k-points, spin-polarised): 56 s on 16 vCPUs (AMD EPYC).", "Together these used 72 vCPU-minutes."]}}